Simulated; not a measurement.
{"formula": "K3Cu2MgF9", "space_group": "P4/mmm", "property": "magnetic ground state among collinear orders", "method": {"name": "r²SCAN", "program": "dft", "known_error": "On oxides and halides that come out as metals without a U in our tests, it told rightly whether a magnet has a net moment or is an antiferromagnet in 25 of 44, and gave moments to 32 of 38 that have no magnetic order. Its competing phases and elements may have used any of our builds. Put on one zero, their energies agreed within 0.13 meV per atom in nine of ten, but about one magnetic run in fifty ended in another state."}, "notes": ["The moments are spins alone, and a site's is that within a sphere whose radius is about 0.4 of its atom's shortest bond.", "A label such as F1 counts that element's sites, in the structure's order.", "Without a U, r²SCAN can turn an insulating oxide or halide with moments into a metal.", "r²SCAN can give a metal moments that are too large, or that the real one lacks, and can choose the wrong order."], "caution": "Some of these results are doubtful; see the notes after them.", "values": {"magnetic_order": "ferromagnetic", "kind_of_order_is_decided_in_this_method": false, "net_moment_μB_per_formula_unit": 2.0, "magnetisation_T": 0.12, "site_moments_μB": {"Cu": 0.77, "F1": 0.09, "F4": 0.08}, "spin_polarisation_at_fermi_level_percent": -100, "whole_band_gap_of_the_insulating_spin_eV": 4.83, "list_of_orders": [{"order": "spins opposed in none of the Cu–Cu pairs at 3.99 Å, none at 4.01 Å and all at 8.02 Å", "energy_meV_per_magnetic_atom": 0.0}, {"order": "parallel spins", "energy_meV_per_magnetic_atom": 0}, {"order": "spins opposed in none of the Cu–Cu pairs at 3.99 Å, all at 4.01 Å and all at 8.02 Å", "energy_meV_per_magnetic_atom": 14.8}, {"order": "spins opposed in none of the Cu–Cu pairs at 3.99 Å, all at 4.01 Å and none at 8.02 Å", "energy_meV_per_magnetic_atom": 14.8}, {"order": "spins opposed in all of the Cu–Cu pairs at 3.99 Å, all at 4.01 Å and all at 8.02 Å (0.6 μB on Cu)", "energy_meV_per_magnetic_atom": 150}]}, "structure": {"cell": {"a": 3.995, "c": 12.038}, "sites": [["K", "1a", 0, 0, 0], ["K", "2g", 0, 0, 0.3324], ["Cu", "2h", 0.5, 0.5, 0.1667], ["Mg", "1d", 0.5, 0.5, 0.5], ["F", "1c", 0.5, 0.5, 0], ["F", "2e", 0, 0.5, 0.5], ["F", "2h", 0.5, 0.5, 0.3351], ["F", "4i", 0, 0.5, 0.1661]], "relaxed_in": "r²SCAN", "starting_structure": "a calculated one from the Materials Project"}, "ground_state": {"method": "r²SCAN", "program": "dft", "energy_above_hull_meV_per_atom": 18}, "notes_on_the_results": {"notes": ["By their coarse meshes of k-points, the list's energies can be several meV off.", "The polarisation is averaged over about 0.1 eV, and is negative since it favours the minority spin.", "The magnetic order is undecided, since the lowest states are too close to rank with confidence. One of them has opposed spins and no net moment, and the values are for another. The pairs that F bridges at over 140° are Cu–F–Cu at 3.99 Å (180°) and 4.01 Å (180°).", "This is the lowest state found from 14 collinear starts. The list's distances and energies, per Cu, are from rougher runs with fewer k-points, on the structure relaxed from parallel spins. With the full k-points, and relaxed only where that promised a gain, the best other state lies within 0.1 meV per Cu of it. The list leaves out further states, from +19.5 up.", "The Cu ions lie on a symmetry axis and, by a rough count from the net moment, may have their d level partly filled, and no run started from a Jahn–Teller distortion that alternates from ion to ion. So r²SCAN could have missed a gap that needs such a distortion, or an order of the orbitals or charges.", "The ground state's Fermi level lies about 1.2 eV below a gap of about 3.0 eV, with 2 holes between them for every 15 atoms. It is a half-metal, with its gap in the majority spin."]}}